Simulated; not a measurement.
{"formula": "SiO2", "space_group": "C2/m", "property": "Bader charges", "method": {"name": "r²SCAN, with Bader's analysis of the density", "program": "our DFT code", "known_error": "In our tests on over 100 crystals, our DFT code's and VASP's mean charges of an element differed by 0.01 e in the median, and by about 0.3 e at most, in perchlorates, where our DFT code's match a calculation with all the electrons."}, "notes": ["A Bader charge is not an oxidation state: in a salt it's usually smaller, and in an alloy it also counts how the atoms share the space.", "Our own script averages the atoms' charges, and gives any maximum of the density on a bond between two like atoms of a non-metal or metalloid to those atoms.", "The remaining notes are on the crystal's structure and ground state.", "A real form can lie above another if it is made at high pressure or temperature. DFT can also misrank two forms, as r²SCAN puts rutile above anatase, and hcp Co above bcc.", "The gap in r²SCAN is typically 20 to 30% too narrow, by our tests."], "caution": "The crystal's structure or ground state is in some doubt; see the notes after the results.", "values": {"mean_charges_e": {"Si": 3.37, "O": -1.69}, "mean_basin_volumes_Å3": {"Si": 2.7, "O": 18.4}}, "structure": {"cell": {"a": 10.447, "b": 15.105, "c": 8.938, "beta": 105.59}, "sites": [["Si", "8j", 0.0976, 0.1023, 0.3108], ["Si", "8j", 0.148, 0.2557, 0.1051], ["Si", "8j", 0.1958, 0.1025, 0.6702], ["O", "4e", 0.25, 0.25, 0], ["O", "4g", 0, 0.2745, 0], ["O", "4i", 0.1197, 0, 0.2728], ["O", "4i", 0.2373, 0, 0.7037], ["O", "8j", 0.0591, 0.122, 0.7166], ["O", "8j", 0.1541, 0.163, 0.1961], ["O", "8j", 0.1761, 0.1241, 0.4886], ["O", "8j", 0.1886, 0.3358, 0.228]], "relaxed_in": "r²SCAN", "starting_structure": "a measured one from the Crystallography Open Database"}, "ground_state": {"method": "r²SCAN", "program": "our DFT code", "energy_above_hull_meV_per_atom": 21, "magnetic_order": "none"}, "notes_on_the_results": {"notes": ["The basins leave out 30% of the cell, where the density is under 0.001 electrons per bohr³.", "The remaining notes are on the crystal's structure and ground state.", "The crystal lies 21 meV per atom above another structure of this formula, a measured one (COD 9005017) in space group P3_221."]}, "run_times": {"this_property": ["Our DFT code, r²SCAN single point with Bader charges (36 atoms, 64 k-points): 26 s on 16 vCPUs (AMD EPYC)."]}}